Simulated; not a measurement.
{"formula": "Sr2GaSn", "space_group": "Amm2", "property": "optical response and colour of a metal", "method": {"name": "r²SCAN", "program": "dft", "known_error": "In our tests on 21 metals, its reflectance near 633 nm missed the measured one by 4 percentage points in the median, but by 19 to 28 in copper, TiN and AuAl₂, and in an earlier test by 38 in VN."}, "notes": ["The spectrum is that of independent particles, without local fields or spin–orbit coupling. The free electrons' damping isn't calculated, but taken as 0.1 eV. The transitions between bands are smeared by 0.1 eV, and their lifetimes, which would smooth peaks and dips, are left out.", "A reflectance is a flat surface's at normal incidence, and the colour is that of its mirror reflection in daylight. They and ε are means over polarisations. The film is free-standing and has that mean ε, and the sunlight is AM1.5G. The sphere is far smaller than the wavelength, and a value for a range is a mean over photon energy.", "The lowest plasmon is taken as the first energy at which ε₁ rises through zero with an ε₂ under 2, or under 5 if that zero is sharp. The strongest peak of energy loss can lie far higher. Over 8 eV ε₁ often grazes zero, so the plasmon can be many eV wide, and another zero could have counted. Its energy hasn't been tested against measurement."], "structure": {"cell": {"a": 4.499, "b": 4.862, "c": 12.084}, "sites": [["Sr", "2a", 0, 0, 0], ["Sr", "2b", 0.5, 0, 0.2792], ["Ga", "2a", 0, 0, 0.712], ["Sn", "2b", 0.5, 0, 0.572]], "relaxed_in": "r²SCAN", "starting_structure": "a guess, made by putting other elements into another crystal's structure, and relaxing or resizing it with learned potentials"}, "values": {"unscreened_plasma_energy_of_free_electrons_eV": 2.17, "least_unscreened_plasma_energy_over_polarisations_eV": 0.96, "polarisation_of_plasmon_and_onset": "along b", "lowest_plasmon_eV": 11.12, "interband_onset_eV": 0.38, "reflectance_percent": {"450 nm": 46, "550 nm": 45, "633 nm": 45, "650 nm": 46}, "permittivity_at_633_nm": {"ε1": 5.5, "ε2": 18}, "interband_ε2": {"0.5 eV": 2.1, "0.75 eV": 9.3, "1 eV": 7.3, "1.25 eV": 12, "1.5 eV": 14, "2 eV": 17, "3 eV": 12, "5 eV": 5.6}, "colour_CIELAB": {"L*": 72, "a*": 0, "b*": -2, "C*": 2}, "sunlight_absorbed_by_an_opaque_piece_percent": 56, "daylight_through_a_10_nm_film_percent": 28, "width_of_hyperbolic_range_eV": 0.36, "absorption_of_a_small_sphere_in_water_um2_per_um3": {"400 to 700 nm": 15, "700 to 1350 nm": 5.3}, "mean_interband_ε2_from_800_to_2500_nm": 9.5}, "ground_state": {"method": "r²SCAN", "program": "dft", "energy_above_hull_meV_per_atom": 32, "magnetic_order": "none"}, "notes_on_the_results": {"notes": ["The free electrons' plasma energy is 2.17 eV (1.5 along a, 3.3 along b and 1.0 along c). The plasmon is given for light polarised along b, where the crystal conducts best. That polarisation's ε₁ first rises through zero at 1.10 eV, but with an ε₂ of 5.7 that is too damped to count as a plasmon. The lowest zero that is sharp, or has little loss, is the plasmon at 11.12 eV.", "Up to 8 eV, the mean ε₂ of the transitions between bands has a local peak of 19 at 1.9 eV. For light polarised along b, the ε₂ of the transitions between bands first reaches 1 at 0.38 eV. A clear window, in which it stays under 1 just above the plasmon, is looked for only where the plasmon lies under 5 eV.", "At 633 nm, by axis, ε is 1.8 + 27i along a, 2.8 + 7.2i along b and 12 + 19i along c. Depending on the polarisation, it reflects 57% along a, 31% along b and 47% along c, a contrast of 26 points.", "The absorption of a small sphere of it in water has no strong, clear peak between 0.5 and 5 eV, but rises to 81 μm² per μm³ by 5 eV. The sphere's plasmon needs ε₁ near −3.5 and a small ε₂.", "From 0.3 eV, the lowest energy that is looked at, to 0.66 eV the crystal is hyperbolic: ε₁ is negative for one polarisation and positive for another, and in both larger in size than ε₂. The loss matters least at 0.40 eV, where ε is 15 + 3.5i along a, −50 + 17i along b and 13 + 3.9i along c. Its upper end is set by the negative ε₁, and just beyond it ε is −8.7 + 9.1i along b."]}, "run_times": {"this_property": ["r²SCAN single point with independent-particle optics (4 atoms, 480 k-points, 240-point k-mesh for the optics, 70 bands, k·p interpolation between the k-points): 47 s on 4 vCPUs (AMD EPYC)."]}}